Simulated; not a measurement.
{"fragment": "AlH3(N(CH3)3)", "formula": "AlC3H12N", "covered_by": "I*, 9 in the cell, or 6.2 a nm²", "face": "θ-CuAl₂(001)", "about": "Part of a network of reactions for the thermal atomic layer deposition of CuAl2 on itself. The slab was cut from the crystal at rev-vdW-DF2's lattice (a = 6.044, c = 4.870 Å), and is 7.1 Å thick, with its lowest 55% of atoms held and Al outermost. In rev-vdW-DF2 it had the lowest surface energy of 29 endings of 9 low-index faces that aren't polar, each in its smallest cell, at chemical potentials midway between those of the film's equilibria with its two neighbouring solids. In rev-vdW-DF2's tests of this slab with Cl, CO and an adatom, a finer k-mesh than the energies' moved an energy of adsorption by up to 0.07 eV (5.8%), a wider cell (where the site was the same) by 0.02 eV (1.8%), and more held layers by 0.10 eV (8.0%), where the percentages are of those energies' mean size. The film is taken to be this form of the crystal, though it may grow in another, or be amorphous.", "method": "Plane-wave PAW DFT in our DFT code. rev-vdW-DF2 made the structures and vibrations, from starts that learned potentials proposed, and r²SCAN+rVV10, optB88-vdW and RPBE are single points on those structures. optB88-vdW is close kin to rev-vdW-DF2, so their agreement shows little. RPBE has no dispersion, so it binds large fragments too weakly, to the slab and to each other. A star marks what is adsorbed. Energies are electronic, with no zero-point energy unless they say so. PET-MAD ran with D3 dispersion. The slab is Al64Cu24, with its lowest 48 atoms held, in a cell of 1.46 nm² by 30 Å, with a dipole correction. Its k-mesh is 3×3 for structures and 3×3 for energies, which are extrapolated from a Gaussian smearing of 0.2 eV. Each energy had a search for lower electronic states. rev-vdW-DF2's also tested for a magnet, and the other methods have spin only where it found one. In a bond or a structure the slab's atoms are marked (s) and the layer's (l), and z is from the slab's highest atom under the layer alone. Atoms count as bonded within 1.22 times the sum of their covalent radii plus 0.1 Å, and hollows of different stacking aren't told apart. Wavenumbers are with the slab held still, so by the reduced mass the stretch of a bond to one of its atoms is too low, by up to about half where that atom is much the lighter. The layer is held still too, so the stretch of a heavy atom's bond to one of its light atoms can be several times too low. The layer's copies are spectators, and whatever the equation names is added to them. Every structure has that same count, which stay whole on the slab but are arranged anew, and its energy is taken against the layer alone, as its own search arranged it, which needn't be the lowest way. What is added can squeeze the spectators into the rest of a small cell, which can cost more than on a wide face at this coverage. Only a metal atom that is added, bare or in a complex, may bond to spectators, and not if one of its ligands is their like. Any other bond to one counts as another species, and so as another step. Whether such a layer would form, or last at a process's temperature, isn't tested here.", "the_layer_alone_in_rev-vdW-DF2": {"copies_by_their_bonds": {"I to 1 Al": 5, "I to 2 Al": 4}}, "known_errors": ["Against 9 binding energies of H, O and small molecules on Ru, Rh and Ir, derived from measurements, the mean absolute error was 0.33 eV (29% of the mean size) in rev-vdW-DF2, 0.49 (43%) in r²SCAN+rVV10, 0.33 (29%) in optB88-vdW and 0.29 (25%) in RPBE. In rev-vdW-DF2, all of them were too strong. RPBE's error is mostly that of NH₃ and two alkanes, which it binds too weakly or not at all. In rev-vdW-DF2, 7 differences between them of over 0.2 eV (0.61 on average) were 25% off, and 100% had the right sign. So rev-vdW-DF2 missed our pass mark (0.2 eV and 25%, with differences under 50% off and 85% right in sign). Trends between faces are barely tested. No measured case had a halogen, a precursor or a large ligand, or was on Mo or a compound.", "In all 26 whole reactions that were checked against tabulated enthalpies (of metal halides, carbonyls and RuO₄), all four methods put the way from the gaseous precursor to the film too far uphill, by a mean 1.6 to 1.9 eV a molecule (47% to 57% of the mean size). Their spread doesn't show this error, and how it's shared among the steps is unknown.", "That check is of clean faces. Among spectators only two values were checked, water's binding among O on Ru and CO's barrier to burning among O on Rh (with 0.44 of a layer, against the measured 0.5), and the mean absolute error was 0.18 eV (20% of the mean size) in rev-vdW-DF2, 0.33 (37%) in r²SCAN+rVV10, 0.18 (21%) in optB88-vdW and 0.27 (30%) in RPBE. These are too few for a pass.", "A lower arrangement may exist. A fragment that is no step's reactant has seldom had such a start.", "Of 161 random states and tops on covered faces, a search twice as long from another seed found one lower by over 0.1 eV for 29 (18%), by 1.12 eV at most, and only a higher one for 25. It found one for 1 of the 2 that had none.", "In 14 random cases with no spin in the narrower cells, VASP's r²SCAN+rVV10 gave the saddles' heights over their two ends within 0.008 eV of this program's on average (1.0% of their mean size), and 0.04 eV at worst."], "search": "The learned potential PET-MAD relaxed 112 starts, and then 80 changes to the lowest. The starts brought the free molecule down onto the layer or into a hole in it, or took its poses from the clean face, so a lower form may lie behind a barrier. One more lay on top of the layer, with its bonds held until DFT took over. Some were set aside, as a spectator rose out of contact with the slab (2 starts); one of the slab's atoms left its site (1 start); two spectators came within bonding distance (1 start). Another learned potential relaxed the lowest again. DFT relaxed 6 of the proposed structures.", "reaction": "AlH3(N(CH3)3)(g) → AlH3(N(CH3)3)*", "its_energy_eV": {"covered": {"rev-vdW-DF2": -0.99, "r²SCAN+rVV10": -1.27, "optB88-vdW": -1.0, "RPBE": 0.43, "range": "1.70 eV, 184% of their mean size (0.28 eV without RPBE)", "signs": "differ, but only by RPBE's"}, "clean": {"rev-vdW-DF2": -1.75, "r²SCAN+rVV10": -2.0, "optB88-vdW": -1.72, "RPBE": -1.04}}, "rise_from_the_clean_face_eV": {"rev-vdW-DF2": 0.76, "r²SCAN+rVV10": 0.73, "optB88-vdW": 0.72, "RPBE": 1.47, "range": "0.75 eV, 82% of their mean size (0.04 eV without RPBE)", "signs": "agree"}, "entrance": "PET-MAD pressed the molecule through the layer onto the slab and lifted it off in several ways, and DFT relaxed only the highest point of the lowest one or two, with the height of its centre held and springs that keep its bonds from stretching far, which can raise it. A point whose layer then moved by over 0.8 Å is passed over, so the easiest way in may be lower. It lay 1.8 Å from the slab, and at 0.07 eV against the free molecule in rev-vdW-DF2. So no clear barrier over the gas was seen, but the potential may hide one further in. The layer moved by up to 0.7 Å in that relaxation, so a point further in may lie higher.", "in_rev-vdW-DF2": {"bonded": "Al to 1 Al; H to 1 Al (×2); H to 2 Al; Al to a spectator's I (×2)", "bonded_on_the_clean_face": "Al to 4 Al and 1 Cu; H to 1 Al (×3)", "bonds_to_the_slab_Å": {"Al1–Al(s)": [2.85], "H15–Al(s)": [1.75], "H16–Al(s)": [1.81], "H17–Al(s)": [1.81, 1.94]}, "own_bonds_Å": {"Al1–N6": 2.11, "C2–N6": 1.49, "N6–C7": 1.49, "N6–C11": 1.49, "Al1–H15": 1.73, "Al1–H16": 1.75, "Al1–H17": 1.92}, "bader_charge_e": -0.27, "bader_charges_e": {"Al1": 2.21, "C2": 0.28, "N6": -1.13, "C7": 0.26, "C11": 0.26}, "work_function_eV": {"the_layer_alone": 4.96, "with_it": 3.9}, "wavenumbers_cm-1": "85 110 118 129 181 197 209 252 270 285 297 313 411 441 509 633 684 781 794 824 908 955 964 1025 1078 1083 1087 1209 1211 1213 1270 1351 1385 1387 1420 1422 1429 1432 1436 1448 1451 1462 2935 2937 2944 3022 3024 3030 3055 3061 3067", "to_the_nearest_spectators_Å": ["Al1–I(l) 2.68", "Al1–I(l) 2.74", "H9–I(l) 2.70"], "structure_Å": "Al1 0.00 0.00 2.21; C2 -0.01 0.55 5.21; H3 -0.77 1.31 5.03; H4 -0.13 0.14 6.23; H5 0.99 0.99 5.11; N6 -0.16 -0.57 4.24; C7 -1.51 -1.18 4.48; H8 -1.56 -1.54 5.53; H9 -1.68 -2.02 3.80; H10 -2.28 -0.42 4.32; C11 0.91 -1.57 4.53; H12 1.89 -1.10 4.37; H13 0.83 -1.90 5.58; H14 0.82 -2.43 3.87; H15 -1.30 -0.90 1.51; H16 1.10 -1.12 1.44; H17 -0.04 0.66 0.41; Al(s) -1.35 -0.62 -0.22; Al(s) 1.86 -1.39 -0.19; Al(s) 1.16 1.91 -0.13; I(l) 2.17 1.52 2.58; I(l) -1.87 1.98 2.49; I(l) -0.68 -3.81 2.04"}, "run_times": ["a search for a fragment's layers with the learned potential PET-MAD (104 atoms): 2,103 s on 16 vCPUs (AMD EPYC).", "anneals by molecular dynamics, and relaxations with a learned potential, and not DFT (97 atoms): 159 s on one shared H100.", "relaxations with a learned potential, and not DFT, 2 runs (97 to 114 atoms): 1 to 2 s each on one shared H100.", "rev-vdW-DF2 relaxation of a slab in our DFT code, 11 runs (97 to 114 atoms): 138 to 1,843 s each on 16 vCPUs (AMD EPYC, Intel Xeon).", "rev-vdW-DF2 single point on a slab in our DFT code, with a search for lower electronic states, 8 runs (97 to 114 atoms): 39 to 1,047 s each on 16 vCPUs (AMD EPYC, Intel Xeon).", "a search for a fragment's poses with the learned potential PET-MAD (105 atoms): 1,548 s on 16 vCPUs (AMD EPYC).", "a search for a fragment's poses among spectators with the learned potential PET-MAD (114 atoms): 1,683 s on 16 vCPUs (Intel Xeon).", "r²SCAN+rVV10 single point on a slab in our DFT code, with a search for lower electronic states, 4 runs (97 to 114 atoms): 177 to 878 s each on 16 vCPUs (AMD EPYC, Intel Xeon).", "optB88-vdW single point on a slab in our DFT code, with a search for lower electronic states, 4 runs (97 to 114 atoms): 40 to 305 s each on 16 vCPUs (AMD EPYC, Intel Xeon).", "RPBE single point on a slab in our DFT code, with a search for lower electronic states, 4 runs (97 to 114 atoms): 43 to 165 s each on 16 vCPUs (AMD EPYC, Intel Xeon).", "rev-vdW-DF2 force constants of an adsorbate by finite differences in our DFT code, 3 runs (114 atoms): 1,360 to 4,371 s each on 16 vCPUs (AMD EPYC, Intel Xeon).", "rev-vdW-DF2 relaxation with a molecule's height held in our DFT code, with the learned potential PET-MAD choosing the steps, 2 runs (114 atoms): 247 to 265 s each on 16 vCPUs (AMD EPYC)."]}